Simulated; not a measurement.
{"formula": "Bi2O3", "space_group": "Pccn", "property": "point defect", "of": {"defect": "Cl on O's site", "site": ["O", "8e", 0.1256, 0.0575, 0.8343]}, "method": {"name": "r²SCAN supercell at one k-point, searched from several starting structures in PBEsol, corrected for its size, and set against HSE06's band edges", "program": "VASP 6.6.1, with our DFT code for the band edges and the permittivity, and pydefect 0.10.1 for the correction", "known_error": "Twenty donors' levels were 0.15 eV from measured ones on average, but the seven deeper than 0.1 eV were 0.4 off and the worst 1.4; formation energies were 0.5 eV off for Schottky and Frenkel pairs, nearly all in halides, and a like calculation of neutral oxygen vacancies was 0.8 eV off."}, "caution": "Some of these results are doubtful; see the notes after them.", "values": {"host_band_gap_eV": 3.27, "stable_charges": [1, 0, -1], "transition_levels": [{"charges": "+1/0", "above_valence_band_eV": 2.45, "below_conduction_band_eV": 0.82, "kind": "electron localised at the defect"}, {"charges": "0/-1", "above_valence_band_eV": null, "below_conduction_band_eV": null}], "formation_energy_with_fermi_level_at_valence_band_top_eV": {"+1": -0.39, "0": 2.06, "-1": 5.0}, "formation_energy_with_fermi_level_in_mid_gap_eV": 1.25, "growth_for_these_energies": {"favours_the_defect": "most", "chemical_potentials_from_elements_at_0_K_eV": {"Cl": -2.29, "O": -2.13}, "in_equilibrium_with": ["elemental Bi", "solid Bi₂₄O₃₁Cl₁₀ from the Materials Project"]}, "unpaired_electrons": {"+1": 0, "0": 1, "-1": 0}, "capture_of_a_carrier": {"charge_before": 0, "captures": "hole", "zero_phonon_line_eV": 2.45, "relaxation_energy_eV": 0.79, "mean_phonon_energy_meV": 39, "huang_rhys_factor": 20.5, "classical_barrier_to_nonradiative_capture_eV": 0.87, "emission_peak_if_radiative_eV": 1.66, "emission_width_at_300_K_eV": 0.52}}, "structure": {"cell": {"a": 5.118, "b": 12.689, "c": 5.602}, "sites": [["Bi", "8e", 0.0418, 0.1261, 0.1823], ["O", "4c", 0.25, 0.25, 0.4902], ["O", "8e", 0.1256, 0.0575, 0.8343]], "relaxed_in": "r²SCAN", "starting_structure": "a measured one from the Crystallography Open Database"}, "ground_state": {"method": "r²SCAN", "program": "our DFT code", "energy_above_hull_meV_per_atom": 0, "magnetic_order": "none"}, "notes_on_the_results": {"notes": ["Charges from +1 to −1 were calculated, in a supercell of 80 atoms whose images lie 11.2 Å apart. There, at one mean-value k-point, away from Γ, VASP relaxed ten defect structures with PBEsol, and then, with r²SCAN, the best at each charge that the defect held. A relaxation stops, often at its first step in the second functional, once it is predicted to gain under 4 meV more in the first or 8 meV in the second, and that gain is counted. One that runs out of steps may have up to 50 meV left. The size correction (after Kumagai and Oba) uses a static permittivity of 15 to 63 by axis. Of two sites it is on the one that is lowest at a charge of +1, by 0.39 eV in PBEsol. Its other charges were started only there, and on another site its levels may differ.", "Aligned by the mean electrostatic potential, HSE06's valence-band top lies 0.44 eV below r²SCAN's, and its conduction-band bottom 0.17 eV above r²SCAN's, whose gap is 2.67 eV with the supercell's settings. These values leave out spin–orbit coupling, which narrows the ground state's gap by 0.09 eV. Unless it is said below, a deep level stays put while those edges move, so its depth changes by that edge's shift.", "At the level (+1/0) the electron is localised on a single Bi (one with 1 Cl and 4 O neighbours). Its energy is taken from the orbital that it fills, in the distorted cell with that orbital empty, since r²SCAN would spread it out, and moves with the conduction-band bottom from r²SCAN to HSE06. The level (0/−1) isn't settled, since if the localised electron comes out too deep, it comes out too near the conduction band. The crossing (+1/−1) doesn't depend on that, and lies 2.70 eV above the valence-band top.", "At a charge of +1, it has 3 Bi at 2.57 to 2.93 Å and 5 O at 2.89 to 3.10 Å, where O had 3 Bi at 2.09 to 2.48 Å and 5 O at 2.67 to 3.18 Å, and lies 0.7 Å off the site. At a charge of −1, it has 5 Bi at 2.83 to 3.25 Å and 5 O at 2.90 to 3.25 Å, where O had 3 Bi at 2.09 to 2.48 Å and 5 O at 2.67 to 3.18 Å, and lies 0.8 Å off the site, and one O atom has moved 1.0 Å off its site. At a charge of 0 the defect has the localised electron. 52% of its orbital is on one Bi, with 8% on another Bi and 7% on one Cl nearby. The first Bi's 4 bonds to O, of 2.17 to 2.61 Å, change by between −0.02 and +0.52 Å, and its bond to Cl, of 2.57 Å, lengthens by 0.31 Å. The Bi moves 0.32 Å relative to those neighbours.", "At a charge of 0 the defect can capture a hole from the valence-band top, which frees 2.45 eV. The atoms then move, by 6.1 amu^½ Å in mass-weighted distance, and give 0.79 eV to phonons, so the emission peaks at 1.66 eV. Of that relaxation, 0.26 eV is the correction for the cell's size, mostly for the ions' polarisation beyond it. The motion and its forces are only those within the cell. By the forces that set off that motion, the phonons' mean energy is 39 meV, and so the Huang–Rhys factor is 21. That makes the band 0.41 eV wide at half its height in the cold, and 0.52 eV at 300 K. The two states' parabolas cross 0.87 eV up, which is the classical barrier to capture without light. Any error in HSE06's gap passes into these energies. Stiff modes rule the phonons' mean energy, so the Huang–Rhys factor is a lower bound. In our tests in GaN, this method's emission peaks were 0.15 to 0.9 eV too low.", "These numbers aren't settled, and are only for information. Counted from the valence-band top, the runs put the level (0/−1) at 2.94 eV.", "Cl₂ and O₂ are taken as no richer than at 1000 K and 1 bar, and all else is at 0 K. With the Fermi level less than 0.39 eV above the valence-band top its energy is below zero, so it would form until it had pushed the Fermi level back.", "The charge 0 is stable by only 0.24 eV, which is within this method's error, so it may not be stable at all. Only the nearest neighbours are listed, so longer bonds may be left out. In such a compound of Bi, HSE06's gap may be too wide as well as too narrow, and the levels' depths err with it. The edges' error also passes into the formation energies of charged states, and of those with a shallow or localised carrier.", "Another form of this crystal is 3 meV per atom lower, so this one may be unstable to a distortion that this supercell can't hold.", "The remaining notes are on the crystal's structure and ground state.", "Without spin–orbit coupling, a wide gap in r²SCAN of an oxide of Bi is typically within about 10% of the measured edge of absorption."]}, "run_times": {"this_property": ["Our DFT code, r²SCAN single point (20 atoms, 24 k-points): 14 s on 4 vCPUs (AMD EPYC).", "Our DFT code, HSE06 single point (20 atoms, 24 k-points): 51 s on 16 vCPUs (AMD EPYC).", "Our DFT code, r²SCAN single point with band energies (20 atoms, 64 k-points, bands at 4 k-points): 18 s on 4 vCPUs (AMD EPYC).", "Our DFT code, r²SCAN DFPT Γ-point phonons, permittivity and Born charges with their ground state (20 atoms, 48 k-points, further k-points of its own for the field's response): 1.7 min on 16 vCPUs (AMD EPYC).", "Our DFT code, r²SCAN DFPT Γ-point phonons with their ground state (20 atoms, 168 k-points): 2.4 min on 16 vCPUs (AMD EPYC).", "pydefect, finite-size charge corrections, 15 runs: 2 to 3 s each on 4 vCPUs (Intel Xeon), summing to 33 s.", "Its runs, timed or not, include those on the perfect crystal, and any on an element, but not those behind its hull of competing phases."]}}